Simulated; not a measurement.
{"formula": "C12H13NO2", "space_group": "P2_1", "property": "refractive index and optical absorption", "method": {"name": "r²SCAN+rVV10 by independent particles, moved to HSE06's gap, without excitons, local fields, phonons or spin–orbit coupling", "program": "dft", "known_error": "In our tests on three crystals of molecules or rare-gas atoms the refractive index was 6 to 9% too high, partly because their relaxed cells are denser than the measured ones."}, "notes": ["Local fields, which are strong in a molecule or a molecular ion, would lower the index most along its bonds, and can halve the birefringence, though they hardly changed a carbonate's.", "The onsets rest on HSE06's gap, which is too narrow in such crystals, and leave out excitons, which lower a real edge and so take back much of that error, or reverse it. In our two tests, that gap lay 0.3 and 0.4 eV above the measured edge of absorption.", "Coordinates of k are in the reciprocal axes of the conventional cell.", "The remaining notes are on the crystal's structure and ground state.", "In a crystal of molecules, the gap in r²SCAN+rVV10 was typically 35 to 45% narrower than by G₀W₀ in our tests."], "values": {"refractive_index_at_long_wavelengths": 1.68, "electronic_permittivity": 2.83, "refractive_index_at_589_nm": 1.71, "refractive_index_at_589_nm_by_polarisation": {"at 36° from a": 1.64, "along b": 1.69, "at 36° from c": 1.8}, "birefringence_at_long_wavelengths": 0.134, "birefringence_at_589_nm": 0.152, "abbe_number": 34, "onset_of_direct_absorption_at_1_per_μm_eV": 5.33, "onset_above_band_gap_eV": 0.02, "onset_of_direct_absorption_at_10_per_μm_eV": 5.7, "direct_absorption_at_589_nm_per_μm": 0, "efficiency_of_an_ideal_solar_cell_0.5_μm_thick_by_direct_absorption_percent": 0.0}, "structure": {"cell": {"a": 7.956, "b": 5.683, "c": 11.047, "beta": 89.99}, "sites": [["C", "2a", 0.0477, 0, 0.3209], ["C", "2a", 0.0569, 0.3105, 0.8724], ["C", "2a", 0.0679, 0.4903, 0.7872], ["C", "2a", 0.1487, 0.2308, 0.3299], ["C", "2a", 0.1645, 0.3063, 0.9717], ["C", "2a", 0.1892, 0.6655, 0.8021], ["C", "2a", 0.2841, 0.4822, 0.9867], ["C", "2a", 0.2871, 0.7735, 0.4112], ["C", "2a", 0.2964, 0.6616, 0.9012], ["C", "2a", 0.3305, 0.9511, 0.2511], ["C", "2a", 0.4292, 0.1582, 0.6861], ["C", "2a", 0.4498, 0.8521, 0.35], ["H", "2a", 0.022, 0.469, 0.5954], ["H", "2a", 0.0365, 0.6734, 0.1381], ["H", "2a", 0.0828, 0.3857, 0.2967], ["H", "2a", 0.1534, 0.1667, 0.038], ["H", "2a", 0.1883, 0.2609, 0.4238], ["H", "2a", 0.2008, 0.804, 0.7351], ["H", "2a", 0.3368, 0.2245, 0.7505], ["H", "2a", 0.3545, 0.8987, 0.1575], ["H", "2a", 0.3647, 0.4803, 0.0658], ["H", "2a", 0.362, 0.0913, 0.6071], ["H", "2a", 0.3893, 0.7996, 0.9119], ["H", "2a", 0.4865, 0.4929, 0.6002], ["H", "2a", 0.4962, 0.0098, 0.7265], ["O", "2a", 0.2469, 0.6927, 0.5083], ["O", "2a", 0.2928, 0.1947, 0.2534], ["N", "2a", 0.1876, 0.8345, 0.3118]], "relaxed_in": "r²SCAN+rVV10", "starting_structure": "a measured one from the Crystallography Open Database"}, "ground_state": {"method": "r²SCAN+rVV10", "program": "dft", "energy_above_hull_meV_per_atom": 213, "magnetic_order": "none"}, "notes_on_the_results": {"notes": ["Every transition is moved up by 0.91 eV, which makes the least direct gap 5.32 eV, as in HSE06. That is also its band gap, to within 0.02 eV.", "The transition across r²SCAN+rVV10's least direct gap, at the zone-boundary point k = (0.5, 0, 0), is weak: its Kane energy 2|p|²/m is 0.42 eV, as a mean over polarisations. The first transition at that point whose mean Kane energy is 1 eV or more lies 0.62 eV higher.", "Some polarisation reaches 1 per μm at 5.32 eV, and at 5.63 eV all of them do, a spread of 0.32 eV. The first polarisation lies along b and the last along c, 90° apart.", "Up to 12 eV, the mean ε₂, smoothed by 0.1 eV, has peaks of 6.0 at 6.3 eV and 1.3 at 8.8 eV."]}, "run_times": {"this_property": ["HSE06 single point with band energies (56 atoms, 18 k-points, bands at 6 k-points): 33 s on 16 vCPUs (AMD EPYC).", "r²SCAN+rVV10 single point with independent-particle optics (56 atoms, 36 k-points, 18-point k-mesh for the optics, 205 bands, k·p interpolation between the k-points): 36 s on 16 vCPUs (AMD EPYC).", "r²SCAN+rVV10 single point with independent-particle optics (56 atoms, 36 k-points, 1 k-point for the optics, 82 empty bands): 37 s on 16 vCPUs (AMD EPYC).", "Together these used 28 vCPU-minutes."]}}